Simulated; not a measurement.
{"formula": "La4Zn3O9", "space_group": "Pnma", "property": "Bader charges", "method": {"name": "r²SCAN, with Bader's analysis of the density", "program": "our DFT code", "known_error": "In our tests on over 100 crystals, our DFT code's and VASP's mean charges of an element differed by 0.01 e in the median, and by about 0.3 e at most, in perchlorates, where our DFT code's match a calculation with all the electrons."}, "notes": ["Sites are numbered by element in the order of the structure's list, and are given only where an element's atoms differ by 0.05 e or more.", "A Bader charge is not an oxidation state: in a salt it's usually smaller, and in an alloy it also counts how the atoms share the space.", "Our own script averages the atoms' charges, and gives any maximum of the density on a bond between two like atoms of a non-metal or metalloid to those atoms.", "The remaining notes are on the crystal's structure and ground state.", "The gap of an oxide of Zn, Cd, In or tetravalent Sn in r²SCAN is often half the real one."], "structure": {"cell": {"a": 5.508, "b": 28.379, "c": 5.695}, "sites": [["La", "8d", 0.2329, 0.1729, 0.0165], ["La", "8d", 0.2552, 0.0497, 0.9864], ["Zn", "4c", 0.2088, 0.25, 0.5556], ["Zn", "8d", 0.2476, 0.1101, 0.501], ["O", "4c", 0.3462, 0.25, 0.884], ["O", "8d", 0.0165, 0.6192, 0.2655], ["O", "8d", -0.0059, 0.6026, 0.7594], ["O", "8d", 0.2119, 0.6898, 0.9209], ["O", "8d", 0.2586, 0.5303, 0.0702]], "relaxed_in": "r²SCAN", "starting_structure": "a calculated one from the Materials Project"}, "values": {"mean_charges_e": {"La": 2.12, "Zn": 1.29, "O": -1.37}, "charges_of_unlike_sites_e": {"Zn1": 1.23, "Zn2": 1.32}, "mean_basin_volumes_Å3": {"La": 18.5, "Zn": 9.3, "O": 13.4}}, "ground_state": {"method": "r²SCAN", "program": "our DFT code", "energy_above_hull_meV_per_atom": 55, "magnetic_order": "none"}, "run_times": {"this_property": ["Our DFT code, r²SCAN single point with Bader charges (64 atoms, 48 k-points): 53 s on 16 vCPUs (AMD EPYC)."]}}